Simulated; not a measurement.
{"formula": "Pd14PtTe", "space_group": "Amm2", "property": "electric field gradients and quadrupole couplings", "method": {"name": "r²SCAN", "program": "our DFT code", "known_error": "These runs use our DFT code's usual PAW data, as the ground state did."}, "notes": ["The gradients are for atoms at rest. Vzz is the tensor's principal value of largest size. A coupling is the size of eQVzz/h, for the isotope's tabulated quadrupole moment Q (Stone, IAEA, INDC(NDS)-0833, 2021). A site's number counts its element's sites in the structure's order.", "Spin–orbit coupling is left out, which can move the gradients at and beside Pt and Te. In our tests it moved some heavy elements' by next to nothing, and Bi's in Bi₂Se₃ by over half.", "We haven't compared a gradient at Pt with measurement, so the known error doesn't cover it.", "The gradients are those of the magnetic state, whose order, uneven filling of the orbitals or slight distortion can give a site a gradient or an asymmetry that the structure's symmetry forbids. Where it makes a site's atoms differ, the largest is given. An NQR line leaves out the hyperfine field of that order, which would split it."], "caution": "Some of these results are doubtful; see the notes after them.", "structure": {"cell": {"a": 9.131, "b": 5.595, "c": 9.619}, "sites": [["Pd", "2a", 0, 0, 0], ["Pd", "2a", 0, 0, 0.5], ["Pd", "4c", 0.2478, 0, 0.1671], ["Pd", "4c", 0.2483, 0, 0.6673], ["Pd", "4d", 0, 0.2498, 0.2497], ["Pd", "4e", 0.5, 0.2488, 0.0823], ["Pd", "8f", 0.248, 0.2489, 0.4173], ["Pt", "2b", 0.5, 0, 0.332], ["Te", "2b", 0.5, 0, 0.8302]], "relaxed_in": "r²SCAN", "starting_structure": "a calculated one from the Alexandria database"}, "values": {"sites": {"Pd1": {"Vzz_1e21_V_per_m2": -0.79, "asymmetry": 0.81, "isotope": "105Pd", "quadrupole_coupling_size_MHz": 12.5, "highest_NQR_line_MHz": 3.42}, "Pd2": {"Vzz_1e21_V_per_m2": -1.02, "asymmetry": 0.21, "isotope": "105Pd", "quadrupole_coupling_size_MHz": 16.3, "highest_NQR_line_MHz": 4.86}, "Pd3": {"Vzz_1e21_V_per_m2": 0.7, "asymmetry": 0.14, "isotope": "105Pd", "quadrupole_coupling_size_MHz": 11.2, "highest_NQR_line_MHz": 3.34}, "Pd4": {"Vzz_1e21_V_per_m2": 2.79, "asymmetry": 0.2, "isotope": "105Pd", "quadrupole_coupling_size_MHz": 44.6, "highest_NQR_line_MHz": 13.3}, "Pd5": {"Vzz_1e21_V_per_m2": 0.69, "asymmetry": 0.03, "isotope": "105Pd", "quadrupole_coupling_size_MHz": 11.1, "highest_NQR_line_MHz": 3.32}, "Pd6": {"Vzz_1e21_V_per_m2": 7.55, "asymmetry": 0.12, "isotope": "105Pd", "quadrupole_coupling_size_MHz": 121, "highest_NQR_line_MHz": 36.1}, "Pd7": {"Vzz_1e21_V_per_m2": 2.14, "asymmetry": 0.3, "isotope": "105Pd", "quadrupole_coupling_size_MHz": 34.1, "highest_NQR_line_MHz": 10.1}, "Pt": {"Vzz_1e21_V_per_m2": 14.4, "asymmetry": 0.02, "Vzz_axis": "along b (towards a neighbouring Te)"}, "Te": {"Vzz_1e21_V_per_m2": 8.19, "asymmetry": 0.66}}}, "ground_state": {"method": "r²SCAN", "program": "our DFT code", "energy_above_hull_meV_per_atom": 46, "magnetic_order": "ferromagnetic", "kind_of_order_is_decided_in_this_method": false}, "notes_on_the_results": {"notes": ["By Löwdin's projections in our DFT code, Pt's d orbitals hold 9.07 electrons, and dxy + dx²−y² − (dxz + dyz)/2 − dz² is +0.04, with z along the axis of Vzz. These counts move charge from anions to cations, so they compare only between sites with like neighbours, and to about 0.03 electron. A positive imbalance makes Vzz more positive, but uneven p orbitals, which aren't counted, often outweigh it.", "The gradient at Pd1, Pd2, Pd3, Pd4, Pd5, Pd6, Pd7 and Pt is what is left of large parts that cancel. In our repeats of gradients over 0.3 × 10²¹ V/m² that passed our other checks, our DFT code's and VASP's sizes differed by over a quarter at 3 of 36 sites of Pd.", "At Pd1, Pd2, Pd3, Pd4, Pd5, Pd6, Pd7 and Te, a coarser mesh of k-points may change the gradient by up to a quarter, or by 0.04 × 10²¹ V/m² where it is small.", "Where the asymmetry is near 1, Vzz's sign and axis say little.", "The remaining notes are on the crystal's structure and ground state.", "The magnetic order is undecided, since the lowest states are too close to rank with confidence. DFT often gives a metal weak moments that the real one lacks, so this one's may not be real."]}, "run_times": {"this_property": ["Our DFT code, r²SCAN single point with electric field gradients (16 atoms, 864 k-points, spin-polarised): 4.6 min on 16 vCPUs (Intel Xeon).", "Our DFT code, r²SCAN single point with electric field gradients on a coarser k-mesh as a check (16 atoms, 360 k-points, spin-polarised): 2.4 min on 16 vCPUs (Intel Xeon).", "Our DFT code, r²SCAN single point (16 atoms, 960 k-points, spin-polarised): 5.8 min on 16 vCPUs (Intel Xeon).", "Together these used 3.4 vCPU-hours."]}}